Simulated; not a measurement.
{"formula": "Ca3IrSi3", "space_group": "Cmcm", "property": "Bader charges", "method": {"name": "r²SCAN, with Bader's analysis of the density", "program": "our DFT code", "known_error": "In our tests on over 100 crystals, our DFT code's and VASP's mean charges of an element differed by 0.01 e in the median, and by about 0.3 e at most, in perchlorates, where our DFT code's match a calculation with all the electrons."}, "notes": ["Sites are numbered by element in the order of the structure's list, and are given only where an element's atoms differ by 0.05 e or more.", "A Bader charge is not an oxidation state: in a salt it's usually smaller, and in an alloy it also counts how the atoms share the space.", "Our own script averages the atoms' charges, and gives any maximum of the density on a bond between two like atoms of a non-metal or metalloid to those atoms.", "Electrons between the atoms, as in an electride, count as an atom's unless the density has a maximum there.", "The values leave out spin–orbit coupling."], "values": {"mean_charges_e": {"Ca": 1.34, "Ir": -1.75, "Si": -0.76}, "charges_of_unlike_sites_e": {"Si1": -1.44, "Si2": -0.42}, "mean_basin_volumes_Å3": {"Ca": 14.1, "Ir": 30.2, "Si": 24.4}}, "structure": {"cell": {"a": 4.17, "b": 10.66, "c": 13.111}, "sites": [["Ca", "4c", 0, 0.0161, 0.25], ["Ca", "8f", 0, 0.2723, 0.6027], ["Ir", "4a", 0, 0, 0], ["Si", "4c", 0, 0.3134, 0.25], ["Si", "8f", 0, 0.44, 0.0876]], "relaxed_in": "r²SCAN", "starting_structure": "a calculated one from the Alexandria database"}, "ground_state": {"method": "r²SCAN", "program": "our DFT code", "energy_above_hull_meV_per_atom": 50, "magnetic_order": "none"}, "run_times": {"this_property": ["Our DFT code, r²SCAN single point with Bader charges (14 atoms, 324 k-points): 26 s on 16 vCPUs (Intel Xeon)."]}}